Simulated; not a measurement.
{"formula": "LaInO3", "space_group": "P6_3cm", "property": "effective masses", "method": {"name": "r²SCAN without spin–orbit coupling or phonons, as the bare bands' conductivity masses, averaged over each edge's carriers at 300 K", "program": "The DFT code and BoltzTraP2 26.3.1", "known_error": "We have no test on bands as narrow as its holes', whose masses depend strongly on the functional, and whose real carriers often hop as small polarons, while in our tests the electrons' masses of 12 semiconductors were 8% off HSE06's."}, "notes": ["A carrier's mass is the harmonic mean over directions.", "The distance to the next band is the least at one k-point, among the states within 0.1 eV of the edge.", "Coordinates of k are in the reciprocal axes of the conventional cell.", "The remaining notes are on the crystal's structure and ground state.", "The gap in r²SCAN is typically 20 to 30% too narrow, by our tests."], "caution": "Some of these results are doubtful; see the notes after them.", "structure": {"cell": {"a": 6.61, "c": 12.437}, "sites": [["La", "2a", 0, 0, 0], ["La", "4b", "1/3", "2/3", 0.0302], ["In", "6c", 0.3337, 0, 0.2682], ["O", "2a", 0, 0, 0.2886], ["O", "4b", "1/3", "2/3", 0.2524], ["O", "6c", 0.3136, 0, 0.1012], ["O", "6c", 0.3531, 0, 0.4347]], "relaxed_in": "r²SCAN", "starting_structure": "a calculated one from the Alexandria database"}, "values": {"electron_mass_mₑ": 0.44, "electron_masses_by_direction_mₑ": {"in the ab plane": 0.4, "along c": 0.53}, "electron_density_of_states_mass_mₑ": 0.43, "effective_density_of_conduction_states_at_300_K_per_cm3": 7e+18, "conduction_bottom_at": "Γ", "distance_to_the_next_conduction_band_eV": 0.65, "hole_mass_mₑ": 4.6, "hole_masses_by_direction_mₑ": {"in the ab plane": 6.8, "along c": 2.8}, "hole_density_of_states_mass_mₑ": 15, "effective_density_of_valence_states_at_300_K_per_cm3": 1.4e+21, "valence_top_at": "M", "distance_to_the_next_valence_band_eV": 0.0}, "ground_state": {"method": "r²SCAN", "program": "dft", "energy_above_hull_meV_per_atom": 25, "magnetic_order": "none"}, "notes_on_the_results": {"notes": ["HSE06 puts the valence top near k = (0.25, 0, 0), so the holes' masses may differ from these.", "The remaining notes are on the crystal's structure and ground state.", "The crystal lies 25 meV per atom above another structure of this formula, a measured one (COD 2013696) in space group Pnma."]}, "run_times": {"this_property": ["r²SCAN single point with band energies, 5 runs (30 atoms, 32 k-points): from 16 s (bands at 24 k-points) to 4.3 min (bands at 320 k-points) on 16 vCPUs, summing to 8.7 min.", "BoltzTraP2, band interpolation and Boltzmann transport (30 atoms, 20 bands, 327 irreducible k-points): 7 s on 4 vCPUs (AMD EPYC).", "Together these used 2.3 vCPU-hours."]}}